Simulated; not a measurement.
{"formula": "ZnTiN2", "space_group": "Pna2_1", "property": "Seebeck coefficient against doping and temperature", "of": {"carriers": "electrons"}, "method": {"name": "Boltzmann equation at a constant relaxation time, on HSE06's bands with spin–orbit coupling, as our own script fitted them to its levels and r²SCAN's", "program": "The DFT code and BoltzTraP2 26.3.1", "known_error": "In our only tests with gaps over 1 eV in r²SCAN, on three oxides and TiCoSb, whose gaps reach 2.2 eV, it fell short of all 14 measured coefficients, typically by a third."}, "notes": ["BoltzTraP2 interpolated the bands from 343 k-points that symmetry leaves distinct, and misses further points near the edges by about 2 meV.", "Each mass is that of one parabolic band with as many electrons and the same conductivity or Seebeck coefficient.", "The values without an axis are for grains of all orientations side by side.", "While one sign of carrier conducts, the coefficient depends on how the relaxation time changes with energy, and not on its length. The second set of values has scattering in proportion to the density of states, which in doped crystals missed measurements by more, nearly always falling short, and sometimes had the wrong sign.", "Doping only moves the Fermi level in the static crystal's bands, which is crude at 10²¹ per cm³. Phonon drag and polarons are left out, and whether the crystal can be so doped or so heated isn't calculated.", "The remaining notes are on the crystal's structure and ground state.", "The gap in r²SCAN is typically 20 to 30% too narrow, by our tests."], "caution": "Some of these results are doubtful; see the notes after them.", "values": {"net_doping_per_cm3": [1e+18, 1e+19, 1e+20, 1e+21], "seebeck_coefficient_microvolt_per_K": {"300 K": [-550, -353, -171, -48], "600 K": [-646, -449, -256, -102], "900 K": [-714, -516, -321, -154]}, "seebeck_coefficient_with_scattering_by_density_of_states_microvolt_per_K": {"300 K": [-486, -292, -124, -9], "600 K": [-584, -387, -196, -34], "900 K": [-639, -441, -246, -68]}, "seebeck_coefficient_by_axis_microvolt_per_K": {"a": {"300 K": [-536, -339, -158, -50], "600 K": [-638, -440, -250, -109], "900 K": [-714, -516, -323, -162]}, "b": {"300 K": [-555, -359, -178, -50], "600 K": [-652, -454, -260, -91], "900 K": [-705, -507, -311, -130]}, "c": {"300 K": [-554, -357, -172, -45], "600 K": [-646, -448, -255, -109], "900 K": [-723, -525, -331, -173]}}, "conductivity_over_relaxation_time_1e18_per_ohm_m_s": {"300 K": [0.025, 0.25, 2.3, 18], "600 K": [0.021, 0.21, 2.1, 16], "900 K": [0.017, 0.17, 1.7, 14]}, "conductivity_over_relaxation_time_by_axis_1e18_per_ohm_m_s": {"a": {"300 K": [0.019, 0.19, 1.7, 12], "600 K": [0.015, 0.15, 1.4, 11], "900 K": [0.012, 0.12, 1.2, 9.5]}, "b": {"300 K": [0.029, 0.29, 2.7, 25], "600 K": [0.026, 0.26, 2.5, 21], "900 K": [0.021, 0.21, 2.1, 17]}, "c": {"300 K": [0.027, 0.27, 2.6, 18], "600 K": [0.023, 0.23, 2.2, 17], "900 K": [0.019, 0.19, 1.9, 16]}}, "fermi_level_above_the_conduction_band_bottom_eV": {"300 K": [-0.1, -0.04, 0.04, 0.2], "600 K": [-0.26, -0.14, -0.01, 0.17], "900 K": [-0.45, -0.27, -0.09, 0.13]}, "conductivity_mass_in_electron_masses": {"300 K": [1.1, 1.1, 1.2, 1.6], "600 K": [1.3, 1.3, 1.4, 1.7], "900 K": [1.6, 1.6, 1.7, 2.0]}, "seebeck_mass_in_electron_masses": {"300 K": [1.5, 1.6, 1.6, 1.6], "600 K": [1.6, 1.6, 1.7, 1.8], "900 K": [1.8, 1.8, 1.9, 2.1]}, "highest_power_factor_over_relaxation_time_1e10_W_per_m_K2_s": {"300 K": 7.0, "600 K": 18, "900 K": 33}, "doping_at_that_power_factor_per_cm3": {"300 K": 2e+20, "600 K": 5e+20, "900 K": 1e+21}, "seebeck_coefficient_at_that_power_factor_microvolt_per_K": {"300 K": -140, "600 K": -143, "900 K": -154}, "gap_of_these_bands_eV": 3.53}, "structure": {"cell": {"a": 5.653, "b": 6.525, "c": 5.189}, "sites": [["Zn", "4a", 0.0867, 0.124, 0], ["Ti", "4a", 0.0835, 0.6258, 0.0008], ["N", "4a", 0.0709, 0.6147, 0.6301], ["N", "4a", 0.0896, 0.1349, 0.6058]], "relaxed_in": "r²SCAN", "starting_structure": "a calculated one from the Materials Project"}, "ground_state": {"method": "r²SCAN", "program": "dft", "energy_above_hull_meV_per_atom": 0, "magnetic_order": "none"}, "notes_on_the_results": {"notes": ["The bands are r²SCAN's, corrected by a fit to HSE06's own levels at 52 k-points. Near the edges the fit misses a point that is left out of it by about 8 meV, on average.", "The bands have a gap of 3.53 eV, against a gap of 2.69 eV in r²SCAN with spin–orbit coupling.", "Within 0.3 eV of their bottom, the conduction bands have minima at a point near k = (0.14, 0, 0) (2 valleys). Here k is in the reciprocal axes of the conventional cell. Valleys with a barrier of under 15 meV between them count as one.", "The highest power factor is sought among the dopings of 10¹⁷ to 10²¹ per cm³ that give the coefficient the carriers' own sign, and leave the Fermi level within 0.5 eV of the gap. At 900 K it is still rising at one of those limits.", "The remaining notes are on the crystal's structure and ground state.", "Only estimates put some other structures of this formula higher, so one may still be lower. They rest partly on a stored DFT result in the DFT code's r²SCAN, and partly on a structure that a learned potential relaxed, and DFT didn't."]}, "run_times": {"this_property": ["r²SCAN+SOC single point with band energies, 9 runs (16 atoms, 48 k-points): from 13 s (bands at 4 k-points) to 40 s (bands at 91 k-points) on 16 vCPUs (AMD EPYC), summing to 3.7 min.", "Gaussian-process model of a hybrid's correction to the bands, 4 runs: 2 to 6 s each on 4 vCPUs (AMD EPYC), summing to 16 s.", "HSE06+SOC single point with band energies, 3 runs (16 atoms, 24 k-points, light settings): from 3.4 min to 3.8 min (both of those: bands at 12 k-points) on 16 vCPUs, summing to 11 min.", "BoltzTraP2, band interpolation and Boltzmann transport (16 atoms, 32 bands, 343 irreducible k-points): 27 s on 4 vCPUs (AMD EPYC).", "BoltzTraP2, band interpolation and search for valleys (16 atoms, 32 bands, 343 irreducible k-points): 19 s on 4 vCPUs (AMD EPYC).", "Together these used 3.9 vCPU-hours."]}}